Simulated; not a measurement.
{"material": "amorphous Ge₄₅S₅₅", "nominal_atomic_percent": {"Ge": 45.0, "S": 55.0}, "how_its_cells_were_made": "A learned potential (a NEP) cooled 6 melts of about 100 atoms (starting temperature 1200 K) at 0.7 K/ps, under 0.3 GPa, and another, PET-MAD, annealed them. VASP, in r²SCAN+rVV10 without spin, then relaxed each glass's atoms and volume at 0 K. The melts were cooled under a load, which was chosen to bring six trial glasses near their measured densities. So fast a quench leaves more disorder than a real glass has, and the composition may really crystallise or unmix.", "cell": "Number 1 of 6. One cell's values scatter about the glass's.", "atoms_in_the_cell": {"Ge": 45, "S": 55}, "structure": {"method": "A learned potential's quench, last relaxed in r²SCAN+rVV10 by our DFT code.", "cubic_cell_side_angstrom": 13.384, "positions_angstrom": {"Ge": [[12.68, 7.05, 10.99], [3.74, 7.92, 5.67], [1.08, 13.09, 9.4], [5.15, 7.77, 9.28], [10.74, 1.76, 2.15], [5.74, 13.17, 2.13], [1.61, 9.15, 8.83], [0.08, 9.55, 0.16], [0.54, 4.22, 12.56], [5.56, 9.12, 1.32], [6.92, 0.35, 8.88], [10.91, 6.58, 9.16], [5.86, 3.74, 8.76], [6.89, 4.84, 5.72], [2.8, 12.36, 12.9], [12.92, 3.16, 2.6], [4.22, 11.47, 9.07], [9.15, 12.89, 13.36], [9.97, 7.64, 13.28], [8.96, 9.62, 8.45], [8.44, 2.02, 12.91], [0.32, 9.76, 6.56], [1.83, 7.13, 10.45], [2.48, 6.94, 0.58], [10.25, 13.23, 10.14], [11.13, 10.44, 5.57], [0.77, 6.05, 7.14], [11.69, 3.0, 10.17], [3.76, 10.57, 3.99], [5.74, 5.43, 0.57], [6.28, 8.54, 12.33], [12.11, 13.0, 7.03], [12.5, 3.34, 6.1], [7.76, 3.1, 2.98], [2.84, 2.96, 5.16], [10.79, 6.97, 4.87], [12.85, 12.94, 1.16], [9.95, 9.55, 1.75], [8.41, 5.47, 2.81], [8.6, 5.81, 8.54], [7.57, 10.35, 2.34], [3.87, 1.33, 10.12], [1.98, 13.31, 3.15], [8.3, 12.49, 5.99], [0.87, 5.29, 3.23]], "S": [[2.05, 9.32, 4.68], [5.36, 6.56, 11.96], [5.62, 9.71, 10.53], [8.46, 8.61, 11.82], [6.09, 3.19, 4.46], [3.09, 0.47, 8.23], [5.4, 9.4, 4.85], [7.77, 6.6, 1.02], [11.65, 0.98, 11.4], [8.95, 1.24, 8.97], [7.17, 12.05, 3.81], [0.91, 1.77, 4.09], [6.06, 1.9, 7.54], [7.44, 7.67, 8.02], [7.28, 6.6, 4.42], [3.61, 12.73, 4.61], [11.02, 8.45, 7.99], [5.7, 0.15, 10.77], [4.19, 3.53, 10.21], [0.16, 2.5, 0.5], [9.12, 11.8, 11.36], [10.61, 5.72, 2.91], [0.58, 3.59, 10.45], [3.85, 10.57, 1.72], [2.25, 0.91, 11.54], [2.06, 11.0, 10.15], [5.2, 5.18, 7.16], [0.41, 11.77, 12.73], [11.08, 12.77, 5.09], [9.9, 3.33, 0.66], [10.66, 11.73, 1.37], [0.82, 7.19, 1.99], [6.77, 2.0, 1.29], [0.77, 12.09, 6.83], [12.28, 1.69, 7.81], [13.23, 6.49, 4.95], [9.33, 1.96, 3.98], [3.78, 9.2, 7.79], [2.14, 8.54, 12.41], [2.95, 4.85, 3.82], [8.84, 10.18, 6.03], [7.53, 4.51, 10.02], [2.64, 4.9, 13.12], [8.84, 4.44, 6.74], [12.13, 5.08, 7.88], [11.24, 11.79, 8.72], [4.43, 7.15, 1.87], [6.69, 11.86, 7.76], [0.5, 11.72, 2.93], [2.82, 0.65, 1.27], [11.3, 9.18, 3.58], [11.86, 9.01, 11.83], [7.13, 11.8, 0.53], [12.27, 5.68, 12.76], [1.35, 3.78, 6.87]]}}, "density": {"method": "The volume that VASP's r²SCAN+rVV10 gave after the learned potential's quench.", "known_error": "It was about 4% under the measured density in 32 chalcogenide glasses and films.", "g_per_cm3": 3.48}, "thermal_conductivity": {"method": "Calculated by the harmonic theory of Allen and Feldman, in r²SCAN+rVV10 without spin, by our plane-wave PAW DFT code. That relaxed the cell's atoms again at its volume, to 0.003 eV/Å, and found its force constants by perturbation theory, at 300 eV and Γ. They were interpolated to 4×4×4 wavevectors, with the long-ranged forces of the Born charges. A mode's diffusivity sums its couplings to the others by the heat flux, and we gave that sum's delta function a Gaussian's standard deviation of 0.55 meV, which is four spacings of the lower half of the modes. The modes have Bose–Einstein statistics, and the structure is frozen at every temperature. Anharmonicity, the long free paths of sound waves, any electrons' heat and a film's interfaces are left out.", "known_error": "It usually reads low, and it failed its check on changes. For about 35 chalcogenide glasses and films at room temperature, it gave a median of about 0.75 of the measured value, and 0.6 to 1.15 for eight in ten. Most bulk selenides read about 0.7, as did Ge₂Sb₂Te₅, the best-measured film, while one laboratory's films and two Te-rich glasses mostly read high. It followed the changes among bulk Ge–Ga–Se glasses, but among like tellurides it did worse than assuming none. Other temperatures are unchecked, and many such glasses soften or crystallise below 600 K.", "at_300_k_w_per_m_k": 0.269, "along_x_y_and_z_at_300_k_w_per_m_k": [0.271, 0.272, 0.264], "by_temperature_w_per_m_k": {"100 K": 0.217, "150 K": 0.244, "200 K": 0.257, "250 K": 0.265, "300 K": 0.269, "400 K": 0.274, "500 K": 0.277, "600 K": 0.278}}, "dielectric_response": {"method": "Perturbation theory in r²SCAN+rVV10 by our DFT code, on one shifted k-point, with the ions' part from the harmonic modes at Γ. One soft mode can dominate that part in a cell.", "known_error": "These weren't checked against measurements, and defect levels in a quenched cell's gap can inflate them. In 99 chalcogenide cells the electronic constant was a median 6% above that of a method in VASP, and the static one 9%. In this cell, the program warned that the k-points may be too few for this response.", "electronic_dielectric_constant": 8.24, "static_dielectric_constant": 16.8, "mean_born_charges_e": {"Ge": 2.38, "S": -1.95}}, "run_times": ["r²SCAN+rVV10 relaxation, perturbation theory with a field and Allen–Feldman sums in our DFT code (100 atoms): 419 s on 16 vCPUs (AMD EPYC)."]}